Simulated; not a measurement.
{"formula": "Nb6NiRu5", "space_group": "C2/m", "property": "Mössbauer parameters", "of": {"nucleus": "99Ru"}, "method": {"name": "r²SCAN", "program": "dft", "known_error": "In our tests its isomer shifts missed 11 measured ones by 0.06 mm/s on average, of a range of 1.9."}, "notes": ["The parameters are for atoms at rest. Velocities are for the γ ray of 89.4 keV. The coupling is eQVzz, for the excited level's tabulated quadrupole moment Q of +231 mb (Stone, IAEA, INDC(NDS)-0833, 2021). A site's number counts its element's sites in the structure's order.", "The isomer shift is against Ru metal, from the density at the nucleus by a straight line that is fitted to the measured shifts of 11 sites. Four of those are complex ions, which we calculated in salts of our own choice. We haven't compared this nucleus's calculated couplings with measured ones.", "Where the asymmetry is near 1, the signs and Vzz's axis say little."], "structure": {"cell": {"a": 13.604, "b": 6.112, "c": 4.547, "beta": 100.3}, "sites": [["Nb", "4g", 0, 0.2464, 0], ["Nb", "8j", 0.1598, 0.2515, 0.6996], ["Ni", "2c", 0, 0, 0.5], ["Ru", "2d", 0, 0.5, 0.5], ["Ru", "4i", 0.1705, 0, 0.2143], ["Ru", "4i", 0.3233, 0, 0.7921]], "relaxed_in": "r²SCAN", "starting_structure": "a calculated one from the Alexandria database"}, "values": {"sites": {"Ru1": {"isomer_shift_mm_per_s": 0.19, "quadrupole_coupling_mm_per_s": -0.73, "Vzz_1e21_V_per_m2": -9.38, "asymmetry": 0.0, "Vzz_axis": "towards a neighbouring Ru"}, "Ru2": {"isomer_shift_mm_per_s": 0.06, "quadrupole_coupling_mm_per_s": 0.12, "Vzz_1e21_V_per_m2": 1.55, "asymmetry": 0.94, "Vzz_axis": "at 40° to its shortest bond (to Nb)"}, "Ru3": {"isomer_shift_mm_per_s": 0.02, "quadrupole_coupling_mm_per_s": -0.21, "Vzz_1e21_V_per_m2": -2.75, "asymmetry": 0.66, "Vzz_axis": "towards a neighbouring Ru"}}, "mean_isomer_shift_mm_per_s": 0.07}, "ground_state": {"method": "r²SCAN", "program": "dft", "energy_above_hull_meV_per_atom": 67, "magnetic_order": "none"}, "notes_on_the_results": {"notes": ["At Ru2, a coarser mesh of k-points changes the quadrupole coupling by 0.01 mm/s.", "By Löwdin's projections, Ru1's d orbitals hold 7.35 electrons, and dxy + dx²−y² − (dxz + dyz)/2 − dz² is −0.03, with z along the axis of Vzz; Ru2's d orbitals hold 7.30 electrons, and dxy + dx²−y² − (dxz + dyz)/2 − dz² is +0.02, with z along the axis of Vzz; Ru3's d orbitals hold 7.30 electrons, and dxy + dx²−y² − (dxz + dyz)/2 − dz² is −0.04, with z along the axis of Vzz. These counts move charge from anions to cations, so they compare only between sites with like neighbours, and to about 0.03 electron. A positive imbalance makes Vzz more positive, but uneven p orbitals, which aren't counted, often outweigh it."]}, "run_times": {"this_property": ["r²SCAN single point with electric field gradients, 2 runs (12 atoms): 26 s (1,050 k-points) and 29 s (512 k-points) on 16 vCPUs.", "r²SCAN single point (12 atoms, 512 k-points): 37 s on 16 vCPUs (Intel Xeon).", "Together these used 25 vCPU-minutes."]}}